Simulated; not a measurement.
{"formula": "RuPtAl2", "space_group": "Fm-3m", "property": "plasma frequency and Fermi velocity", "method": {"name": "r²SCAN", "program": "The DFT code and BoltzTraP2 26.3.1", "known_error": "In our tests on 28 metals, its plasma frequencies missed the measured ones by 13% in the median and were mostly too high, most of all in the magnets Fe and FeSn, at 1.7 and 2.6 times the measured."}, "notes": ["BoltzTraP2 interpolated the bands from 328 irreducible k-points. The sums over the Fermi surface are at 300 K, without spin–orbit coupling. The plasma frequency is Drude's, unscreened. All electrons are taken to have one mean free path λ, which isn't calculated. Correlations that make electrons heavier are left out."], "values": {"plasma_frequency_eV": 4.49, "rms_fermi_velocity_1e5_m_per_s": 6.45, "resistivity_times_mean_free_path_1e-16_ohm_m2": 20.0}, "structure": {"cell": {"a": 6.008}, "sites": [["Ru", "4a", 0, 0, 0], ["Pt", "4b", 0.5, 0.5, 0.5], ["Al", "8c", 0.25, 0.25, 0.25]], "relaxed_in": "r²SCAN", "starting_structure": "a calculated one from the Open Quantum Materials Database"}, "ground_state": {"method": "r²SCAN", "program": "dft", "energy_above_hull_meV_per_atom": 36, "magnetic_order": "none"}, "notes_on_the_results": {"notes": ["On their own k-mesh, these sums have 0.25 states per eV and atom at the Fermi level.", "The remaining notes are on the crystal's structure and ground state.", "The crystal lies 36 meV per atom above another structure of this formula, one from OQMD in space group P4/mmm."]}, "run_times": {"this_property": ["r²SCAN single point with band energies, 5 runs (4 atoms, 9×9×9 k-mesh): from 4 s (bands at 145 k-points) to 12 s (bands at 320 k-points) on 4 vCPUs, summing to 37 s.", "BoltzTraP2, band interpolation and Boltzmann transport, 3 runs (4 atoms, 5 bands): from 9 s (56 irreducible k-points) to 14 s (328 irreducible k-points) on 4 vCPUs (Intel Xeon), summing to 32 s.", "Together these used 4.6 vCPU-minutes."]}}